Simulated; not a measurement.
{"formula": "K2LaAcTe4", "space_group": "P2/m", "property": "band gap under pressure", "method": {"name": "r²SCAN+rVV10, from cells of slightly less and more volume with the shape and atoms relaxed, at 0 K", "program": "dft", "known_error": "In our tests of r²SCAN on nine mostly stiff crystals without moments, the gap's dE/d ln V was on average 1.0 eV from the measured one and its dE/dP 7 meV per GPa, though a soft crystal's error per GPa can be many times that."}, "notes": ["The slopes leave out spin–orbit coupling, which can change them.", "The remaining notes are on the crystal's structure and ground state.", "The gap in r²SCAN+rVV10 is typically 20 to 30% too narrow, by our tests.", "With spin–orbit coupling a gap in r²SCAN+rVV10 is usually too narrow, so it needn't be nearer the real one than the gap without."], "values": {"gap_slope_with_pressure_meV_per_GPa": -71.8, "gap_slope_with_log_volume_eV": 1.95, "least_direct_gap_slope_with_log_volume_eV": 1.92, "hydrostatic_bulk_modulus_GPa": 27.2}, "structure": {"cell": {"a": 8.235, "b": 4.753, "c": 8.541, "beta": 108.74}, "sites": [["K", "1a", 0, 0, 0], ["K", "1e", 0.5, 0.5, 0], ["La", "1f", 0, 0.5, 0.5], ["Ac", "1g", 0.5, 0, 0.5], ["Te", "2m", 0.2343, 0, 0.7221], ["Te", "2n", 0.2513, 0.5, 0.2738]], "relaxed_in": "r²SCAN+rVV10", "starting_structure": "a calculated one from the Alexandria database"}, "ground_state": {"method": "r²SCAN+rVV10", "program": "dft", "energy_above_hull_meV_per_atom": 3, "band_gap_eV": 2.01, "band_gap_with_spin_orbit_eV": 1.74, "magnetic_order": "none"}, "notes_on_the_results": {"notes": ["With 2% less and more volume (steps of 0.02 in ln V), and the shape and atoms relaxed, the pressure changes by +0.57 and −0.52 GPa, which is a bulk modulus of 27.2 GPa. Each 1% of volume changes a by 0.26%, b by 0.26% and c by 0.46%, and the angles too.", "The r²SCAN+rVV10 gap changes by −40 meV when squeezed and by +38 meV when stretched, so dE/d ln V is 1.95 eV and dE/dP is −71.8 meV per GPa.", "The least direct gap changes by −39 meV when squeezed and by +38 meV when stretched, so its dE/d ln V is 1.92 eV and its dE/dP is −70.5 meV per GPa."]}, "run_times": {"this_property": ["r²SCAN+rVV10 relaxation in a fixed cell, 7 runs (8 atoms, 120 k-points): from 23 s (1 step) to 71 s (3 steps) on 16 vCPUs (Intel Xeon), summing to 4.8 min.", "r²SCAN+rVV10 single point with band energies, 3 runs (8 atoms, 32 k-points, bands at 56 k-points): 11 to 17 s each on 16 vCPUs (Intel Xeon), summing to 42 s.", "Together these used 88 vCPU-minutes."]}}